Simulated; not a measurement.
{"formula": "HfCo2Si2", "space_group": "I4/mmm", "property": "surface energy and work function", "of": {"face": "(1 0 1)", "termination": "Si, with Co at 0.44 Å beneath it as cut"}, "method": {"name": "r²SCAN on a slab", "program": "dft", "known_error": "In our r²SCAN tests, work functions were 0.2 eV too low on average and up to 0.7 (37 faces of 16 crystals), and five elements' mean surface energies within 21% of measurement; compounds' are untested."}, "notes": ["The slab has no spin, so any moment that Co would take up at the face is left out.", "The surface stress is rough: in our test on one face of a metal, it went from 0.8 to 1.9 N/m with the mesh and the thickness.", "The cut breaks 21.1 Hf–Si (2.86 Å), 10.6 Co–Co (2.62 Å), 10.6 Co–Si (2.22 Å), 10.6 Hf–Co (3.02 Å), 5.3 Hf–Hf (3.70 Å) and 5.3 Si–Si (2.33 Å) bonds per nm², for the two new faces together.", "The slab is bare and stoichiometric. A learned potential (PET-OMat) chose its cut and starting positions, from which r²SCAN relaxed it. A reconstruction may have been missed, and no other thickness was tried.", "The values leave out spin–orbit coupling."], "values": {"surface_energy_J_per_m2": 2.67, "work_function_eV": 4.92, "tensile_surface_stress_averaged_over_directions_N_per_m": 3.0, "outer_atoms_move_out_from_slab_middle_A": {"Si": 0.01}}, "structure": {"cell": {"a": 3.7, "c": 9.545}, "sites": [["Hf", "2a", 0, 0, 0], ["Co", "4d", 0, 0.5, 0.25], ["Si", "4e", 0, 0, 0.3782]], "relaxed_in": "r²SCAN", "starting_structure": "a calculated one from the Materials Project", "slab": {"atoms": 25, "thickness_A": 17.3, "surface_cell": {"a": 3.7, "b": 5.44, "gamma": 109.9}}}, "ground_state": {"method": "r²SCAN", "program": "dft", "energy_above_hull_meV_per_atom": 0, "magnetic_order": "none"}, "notes_on_the_results": {"notes": ["Another cut of this face gives 2.78 J/m²."]}, "run_times": {"this_property": ["The learned potential PET-OMat, first guess at the structure, which DFT may not use (5 atoms): 9 s on 4 vCPUs (AMD EPYC).", "The learned potential PET-OMat, screening and relaxations of candidate slabs, 3 runs (at most 112 atoms): from 35 s (1 face) to 97 s (13 faces) on 16 vCPUs, summing to 2.9 min.", "r²SCAN relaxation in a fixed cell, 5 runs (cell with vacuum): from 14 s (15 atoms, 100 k-points, 4 steps) to 99 s (50 atoms, 40 k-points, 5 steps) on 16 vCPUs, summing to 4.3 min.", "r²SCAN single point, 4 runs: from 27 s (5 atoms, 3,150 k-points) to 71 s (5 atoms, 3,240 k-points) on 4 vCPUs (AMD EPYC), summing to 3.0 min.", "r²SCAN single point, 6 runs: from 23 s (10 atoms, 1,710 k-points) to 99 s (50 atoms, 90 k-points, cell with vacuum) on 16 vCPUs (AMD EPYC), summing to 5.2 min.", "Together these used 3.5 vCPU-hours.", "These runs were for 5 cuts of its faces together."]}}